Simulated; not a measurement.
{"formula": "C16H20Co3N14O12", "space_group": "P-1", "property": "magnetic ground state among collinear orders", "method": {"name": "r²SCAN+rVV10", "program": "dft", "known_error": "On insulators without a U in our tests, it told rightly whether a magnet has a net moment or is an antiferromagnet in 124 of 135, missed measured ordered moments by 0.4 μB on average, and gave an order to 9 of 22 that really have none. Its competing phases and elements may have used any of our builds. Put on one zero, their energies agreed within 0.13 meV per atom in nine of ten, but about one magnetic run in fifty ended in another state."}, "notes": ["The moments are spins alone, and a site's is that within a sphere whose radius is about 0.4 of its atom's shortest bond.", "A label such as Co1 counts that element's sites, in the structure's order.", "r²SCAN makes azides too stable beside N₂. So an azide can seem stable though the real one would release energy by giving off N₂.", "Without a U, the gap in r²SCAN+rVV10 of a compound with moments on an open d shell can be several times too narrow."], "caution": "Some of these results are doubtful; see the notes after them.", "structure": {"cell": {"a": 8.348, "b": 8.762, "c": 9.898, "alpha": 105.59, "beta": 112.79, "gamma": 94.14}, "sites": [["Co", "1a", 0, 0, 0], ["Co", "2i", 0.0063, 0.0506, 0.6671], ["C", "2i", 0.1834, 0.3051, 0.9873], ["C", "2i", 0.2479, 0.8735, 0.8506], ["C", "2i", 0.2818, 0.4773, 0.0541], ["C", "2i", 0.3073, 0.5447, 0.9509], ["C", "2i", 0.3454, 0.5723, 0.2088], ["C", "2i", 0.3904, 0.7689, 0.8789], ["C", "2i", 0.432, 0.7313, 0.2547], ["C", "2i", 0.4547, 0.7922, 0.1475], ["O", "2i", 0.0259, 0.4522, 0.2815], ["O", "2i", 0.114, 0.2509, 0.0623], ["O", "2i", 0.1533, 0.7838, 0.4034], ["O", "2i", 0.1788, 0.2297, 0.8583], ["O", "2i", 0.1826, 0.89, 0.7191], ["O", "2i", 0.2168, 0.9377, 0.9647], ["N", "2i", 0.1359, 0.0277, 0.2301], ["N", "2i", 0.1562, 0.1186, 0.5501], ["N", "2i", 0.1862, 0.2561, 0.5567], ["N", "2i", 0.2195, 0.3898, 0.5648], ["N", "2i", 0.291, 0.0893, 0.2935], ["N", "2i", 0.3908, 0.6984, 0.9976], ["N", "2i", 0.4389, 0.1484, 0.3515], ["H", "2i", 0.0617, 0.3803, 0.2084], ["H", "2i", 0.0778, 0.425, 0.3767], ["H", "2i", 0.1028, 0.6672, 0.3572], ["H", "2i", 0.2041, 0.8083, 0.5151], ["H", "2i", 0.2591, 0.4784, 0.8293], ["H", "2i", 0.3292, 0.523, 0.293], ["H", "2i", 0.3638, 0.672, 0.773], ["H", "2i", 0.4823, 0.8083, 0.3737], ["H", "2i", 0.4761, 0.0861, 0.8221], ["H", "2i", 0.5204, 0.8447, 0.9191]], "relaxed_in": "r²SCAN+rVV10", "starting_structure": "a measured one from the Crystallography Open Database"}, "values": {"magnetic_order": "ferromagnetic", "kind_of_order_is_decided_in_this_method": false, "net_moment_μB_per_formula_unit": 9.0, "magnetisation_T": 0.17, "site_moments_μB": {"Co1": 2.51, "Co2": 2.5, "O5": 0.03, "N4": 0.04, "N7": 0.06}, "list_of_orders": [{"order": "spins opposed in none of the Co2–Co2 pairs at 3.14 Å, all at 7.67 Å and all of the Co1–Co2 pairs at 8.09 Å", "energy_meV_per_magnetic_atom": 0.0}, {"order": "spins opposed in none of the Co2–Co2 pairs at 3.14 Å, all at 7.67 Å and none of the Co1–Co2 pairs at 8.09 Å", "energy_meV_per_magnetic_atom": 0.0}, {"order": "spins opposed in none of the Co2–Co2 pairs at 3.14 Å, none at 7.67 Å and all of the Co1–Co2 pairs at 8.09 Å", "energy_meV_per_magnetic_atom": 0.0}, {"order": "parallel spins", "energy_meV_per_magnetic_atom": 0}, {"order": "spins opposed in all of the Co2–Co2 pairs at 3.14 Å, none at 7.67 Å and none of the Co1–Co2 pairs at 8.09 Å", "energy_meV_per_magnetic_atom": 3.9}]}, "ground_state": {"method": "r²SCAN+rVV10", "program": "dft", "energy_above_hull_meV_per_atom": 257}, "notes_on_the_results": {"notes": ["By their coarse meshes of k-points, the list's energies can be several meV off.", "Its volume ends 6% smaller than in the measured structure from which it began. The calculation leaves out thermal and zero-point expansion.", "The magnetic order is undecided, since the lowest states are too close to rank with confidence. One of them has opposed spins and no net moment, and the values are for another.", "This is the lowest state found from 19 collinear starts. The list's distances and energies, per Co, are from rougher runs with fewer k-points, on the structure relaxed from parallel spins. With the full k-points, and relaxed only where that promised a gain, the best other state lies within 0.1 meV per Co of it. The list leaves out further states, from +3.9 up."]}}